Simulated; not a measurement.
{"material": "amorphous Si₀.₆B₀.₄O₁.₈ on monolayer WS₂", "family": "amorphous insulators on monolayer channels", "design": {"channel": "WS2", "host": "Si", "guest": "B", "share": 0.4, "nitrogen": 0}, "what": "one periodic stack of amorphous Si₀.₆B₀.₄O₁.₈ and monolayer WS₂, with two interfaces", "formula": "W12B20H8O94S24Si30", "method": "A stack is periodic, with one perfect trigonal prismatic sheet of 12 formula units between the two faces of a film of the insulator. The film was melted and quenched alone by the learned potential PET-MAD, with every mass set to 25 u, and four hydrogens on each face, which extra anions balance (two H₂O in an oxide). Restraints kept it within 21 Å, the anions apart, and each hydrogen on an anion near its face. That potential, with D3's dispersion, laid the sheet on the film and set the stack's height. Then r²SCAN+rVV10 relaxed its atoms for up to about eight steps at Γ, and r²SCAN at one other k-point lined up the sheet and the film's middle by the potentials at their atoms. The insulator's edges are medians over 6 cells of the glass alone, which PET-MAD quenched and r²SCAN relaxed. They are from PBE0 with 1/ε∞ of exact exchange, in one snapshot of PET-MAD's zero-point and 300 K vibrations. The sheet is cut from the 2H crystal, as r²SCAN+rVV10 relaxes that. Its edges are the free sheet's in HSE06, each moved as spin–orbit coupling moves r²SCAN's. The code is our DFT code, but for the crystal, the spin–orbit shifts and the glass's ε∞, which are VASP's.", "check_against_measurements": {"summary": "This method failed its check, against 20 barriers for holes by photoemission on MoS₂ and WS₂ of one or more layers. A change of insulator was 1.31 eV off (root mean square), where 0.5 was allowed and predicting no change gives 1.28. The values were 1.0 eV off, and the worst, one each of TiO₂ and ZnO, 2.5 eV. Three changes of channel on silica were 0.95 eV off, against 0.57. Six conduction edges by internal photoemission were from 0.4 eV too low to 1.4 eV too high. These figures are from before hydrogen was tethered to the anions in the melt. The channel's gap, which the barrier for electrons subtracts, is unchecked, as are the density, the permittivity and the bonds.", "properties": {}}, "caveats": ["The barriers rest on the dipoles of the film's faces, which the potential and the assumed amount of hydrogen set, and the standard errors leave that out. The potential feels no long-range field, and nothing keeps a film unpolarised. So a stack's barriers are for the film's middle, between faces whose own can differ by 2 eV. An insulator that is grown on a sheet may meet it quite differently, and its screening of the sheet's gap isn't included.", "A stack has a gap if r²SCAN gives it over 0.3 eV at its one k-point. The others are averaged in, and the mean is unsound if they are the majority.", "By our own rule, a cell is partly crystallised if its cations' strongest Bragg peak is over half a perfect crystal's. Glassy ones have 0.15 to 0.4 of it, and some lie between.", "The hybrid's gaps of these glasses can miss those of real films by about 2 eV either way. Silica's is 9.9 eV against a measured 8.9 (Afanas'ev and Stesmans, 2000).", "The quick quench leaves defects in some films, such as molecules of water, or silicon with under four anions."], "against_photoemission": "This very pair wasn't compared. In the check's SiO₂ on monolayer WS₂, the barrier for holes is 0.97 eV above one group's measured value. In the check's SiO₂ on multilayer WS₂, the insulator's conduction edge over the channel's valence edge is 0.59 eV above one group's measured value, and the barrier for holes is 0.85 eV above one group's measured value. This design may miss by another amount.", "this_stack": {"electron_barrier_ev": 3.063, "hole_barrier_ev": 5.241, "r2scan_gap_at_one_k_point_ev": 0.683}, "mean_of_all_stacks": {"electron_barrier_ev": 3.089, "hole_barrier_ev": 5.216, "percent_with_a_gap": 93.75}, "partly_crystallised": false, "strongest_bragg_peak_of_the_cations": 0.207, "closest_pair_across_without_hydrogen": {"atoms": "S–O", "angstrom": 2.75}, "hydrogens_on_no_anion": 0, "oxygens_with_two_or_more_hydrogens": 0, "silicons_with_under_four_anions": 2, "quench_ps": 13.8, "structure_from_learned_potential": {"lattice_angstrom": [[10.97, 0.0, 0.0], [-5.485, 9.5, 0.0], [0.0, 0.0, 29.082]], "sites_fractional": [["W", 0.1675, 0.6732, 0.0569], ["S", 0.8358, 0.3415, 0.0011], ["S", 0.8347, 0.3392, 0.1085], ["W", 0.3344, 0.0074, 0.0561], ["S", 0.0027, 0.6735, 0.0022], ["S", 0.9995, 0.6732, 0.1097], ["W", 0.1686, 0.1738, 0.0546], ["S", 0.8346, 0.8397, 0.0016], ["S", 0.8346, 0.8416, 0.1095], ["W", 0.3347, 0.5073, 0.0557], ["S", 0.0012, 0.1736, 0.001], ["S", 0.0025, 0.1738, 0.1076], ["W", 0.5018, 0.8407, 0.0566], ["S", 0.1686, 0.509, 0.0023], ["S", 0.1668, 0.5052, 0.1098], ["W", 0.5017, 0.3414, 0.0548], ["S", 0.1684, 0.0057, 0.0016], ["S", 0.1675, 0.0086, 0.1093], ["W", 0.668, 0.6737, 0.0556], ["S", 0.335, 0.3414, 0.001], ["S", 0.3341, 0.3395, 0.1086], ["W", 0.8347, 0.0065, 0.0552], ["S", 0.501, 0.675, 0.0022], ["S", 0.5018, 0.6737, 0.1097], ["W", 0.669, 0.1738, 0.0546], ["S", 0.334, 0.8397, 0.0044], ["S", 0.3351, 0.842, 0.1106], ["W", 0.8345, 0.5067, 0.0555], ["S", 0.5002, 0.1727, 0.0013], ["S", 0.5038, 0.1761, 0.108], ["W", 0.0008, 0.8401, 0.0557], ["S", 0.6688, 0.5079, 0.0014], ["S", 0.6677, 0.5065, 0.109], ["W", 0.0017, 0.3407, 0.0551], ["S", 0.6669, 0.0052, 0.0017], ["S", 0.6707, 0.0094, 0.1093], ["O", 0.1114, 0.1965, 0.4693], ["Si", 0.7502, 0.6842, 0.5514], ["O", 0.0665, 0.8395, 0.6319], ["B", 0.1905, 0.9561, 0.6422], ["O", 0.0356, 0.7846, 0.453], ["Si", 0.4889, 0.4382, 0.8432], ["Si", 0.9998, 0.0197, 0.7612], ["O", 0.2007, 0.2919, 0.6699], ["O", 0.7301, 0.0975, 0.7383], ["O", 0.4905, 0.8981, 0.6388], ["O", 0.2762, 0.6022, 0.8923], ["Si", 0.7293, 0.4617, 0.4245], ["Si", 0.9719, 0.6751, 0.618], ["O", 0.9173, 0.4921, 0.2032], ["O", 0.253, 0.8712, 0.3941], ["Si", 0.4321, 0.9629, 0.4859], ["B", 0.3397, 0.3867, 0.3739], ["O", 0.4042, 0.118, 0.2045], ["O", 0.7143, 0.4331, 0.3693], ["O", 0.7678, 0.6228, 0.43], ["O", 0.0388, 0.3453, 0.438], ["O", 0.5813, 0.8468, 0.7062], ["O", 0.3492, 0.3444, 0.5189], ["O", 0.3998, 0.7779, 0.2194], ["B", 0.3513, 0.8561, 0.6465], ["O", 0.8153, 0.4193, 0.2873], ["O", 0.8256, 0.7672, 0.5049], ["O", 0.7874, 0.7659, 0.3084], ["O", 0.1423, 0.0855, 0.5416], ["B", 0.5954, 0.2651, 0.5993], ["O", 0.6786, 0.9994, 0.5564], ["O", 0.3758, 0.6282, 0.2957], ["O", 0.1481, 0.7626, 0.8163], ["B", 0.3753, 0.7425, 0.8894], ["O", 0.5838, 0.3576, 0.4508], ["O", 0.3898, 0.4302, 0.6034], ["O", 0.7285, 0.9577, 0.6425], ["O", 0.6913, 0.2881, 0.7788], ["Si", 0.7794, 0.4378, 0.2345], ["Si", 0.7618, 0.945, 0.5887], ["B", 0.504, 0.8377, 0.8184], ["Si", 0.694, 0.9373, 0.7454], ["O", 0.3904, 0.8447, 0.8001], ["B", 0.1671, 0.1571, 0.6789], ["O", 0.1954, 0.0832, 0.6474], ["B", 0.9437, 0.187, 0.2007], ["O", 0.8939, 0.0575, 0.1954], ["O", 0.112, 0.3582, 0.8497], ["Si", 0.8025, 0.5946, 0.8545], ["O", 0.3895, 0.2857, 0.8727], ["O", 0.6073, 0.5365, 0.5433], ["B", 0.4223, 0.6153, 0.338], ["B", 0.1727, 0.6049, 0.6266], ["O", 0.4638, 0.9946, 0.5402], ["O", 0.8542, 0.4378, 0.4443], ["B", 0.0619, 0.1211, 0.569], ["O", 0.0039, 0.9348, 0.3436], ["Si", 0.1668, 0.7682, 0.4362], ["O", 0.6641, 0.1913, 0.3388], ["O", 0.9443, 0.3145, 0.7776], ["O", 0.3849, 0.4967, 0.8343], ["O", 0.3382, 0.5083, 0.3677], ["O", 0.4751, 0.0956, 0.8601], ["Si", 0.6855, 0.8284, 0.3231], ["Si", 0.4642, 0.3998, 0.5598], ["O", 0.6565, 0.3562, 0.6357], ["O", 0.3584, 0.3458, 0.4165], ["O", 0.4735, 0.3578, 0.207], ["O", 0.1376, 0.7102, 0.2432], ["Si", 0.4967, 0.137, 0.3401], ["O", 0.9989, 0.3196, 0.2031], ["O", 0.0433, 0.9117, 0.7838], ["B", 0.4347, 0.3284, 0.3085], ["B", 0.277, 0.8711, 0.3482], ["B", 0.1048, 0.7551, 0.2824], ["B", 0.5982, 0.8987, 0.662], ["O", 0.0654, 0.6046, 0.6024], ["O", 0.1957, 0.4956, 0.6248], ["O", 0.9314, 0.3961, 0.3637], ["O", 0.7943, 0.5563, 0.8001], ["O", 0.8315, 0.4953, 0.8884], ["B", 0.9302, 0.8272, 0.3121], ["O", 0.9278, 0.0235, 0.5794], ["B", 0.5926, 0.0551, 0.5625], ["O", 0.317, 0.9599, 0.6456], ["O", 0.257, 0.7184, 0.6541], ["Si", 0.9777, 0.2422, 0.8206], ["O", 0.5546, 0.711, 0.3535], ["Si", 0.881, 0.7693, 0.4535], ["O", 0.1069, 0.0987, 0.7204], ["O", 0.8302, 0.3498, 0.7008], ["B", 0.5097, 0.2534, 0.2099], ["Si", 0.6707, 0.4236, 0.772], ["Si", 0.2481, 0.5114, 0.8451], ["O", 0.3277, 0.3001, 0.3378], ["O", 0.4722, 0.2288, 0.3002], ["O", 0.5008, 0.2765, 0.5722], ["O", 0.8831, 0.5909, 0.6633], ["O", 0.3466, 0.8368, 0.9091], ["O", 0.6475, 0.2871, 0.2164], ["O", 0.0185, 0.1275, 0.8026], ["O", 0.7035, 0.7794, 0.5804], ["O", 0.6252, 0.8797, 0.7957], ["O", 0.1796, 0.7684, 0.3213], ["O", 0.0203, 0.1552, 0.3931], ["O", 0.2793, 0.8252, 0.4793], ["O", 0.323, 0.1384, 0.4696], ["O", 0.5082, 0.4592, 0.2895], ["Si", 0.7839, 0.3581, 0.3386], ["Si", 0.2309, 0.1917, 0.4997], ["O", 0.8382, 0.1707, 0.8529], ["O", 0.933, 0.7585, 0.8591], ["O", 0.9938, 0.7784, 0.2833], ["O", 0.5256, 0.6256, 0.2233], ["O", 0.1156, 0.2561, 0.5842], ["Si", 0.7602, 0.4366, 0.6775], ["Si", 0.0759, 0.8537, 0.8294], ["O", 0.226, 0.6002, 0.8047], ["O", 0.1953, 0.9999, 0.8591], ["B", 0.0574, 0.2327, 0.4331], ["O", 0.6371, 0.5498, 0.8671], ["O", 0.7834, 0.9668, 0.3537], ["Si", 0.4779, 0.7231, 0.253], ["O", 0.6701, 0.4577, 0.7186], ["O", 0.6179, 0.8522, 0.2769], ["O", 0.6367, 0.1688, 0.5909], ["O", 0.1157, 0.6074, 0.4217], ["Si", 0.2282, 0.3695, 0.6198], ["O", 0.4935, 0.786, 0.8621], ["O", 0.8636, 0.6564, 0.5781], ["O", 0.8868, 0.8995, 0.4263], ["Si", 0.3491, 0.1279, 0.864], ["O", 0.7255, 0.5519, 0.2313], ["Si", 0.5606, 0.5041, 0.2366], ["O", 0.8386, 0.9319, 0.7443], ["O", 0.5429, 0.042, 0.4495], ["O", 0.5202, 0.3812, 0.796], ["Si", 0.8015, 0.2623, 0.7479], ["Si", 0.9869, 0.4464, 0.4162], ["Si", 0.4293, 0.2496, 0.4305], ["O", 0.4011, 0.9716, 0.3288], ["Si", 0.9258, 0.9908, 0.3794], ["B", 0.2549, 0.7372, 0.806], ["O", 0.4414, 0.1675, 0.3874], ["H", 0.0575, 0.6486, 0.2233], ["H", 0.3023, 0.7508, 0.2279], ["H", 0.9555, 0.4213, 0.2025], ["H", 0.4351, 0.0504, 0.2087], ["H", 0.4273, 0.9302, 0.9079], ["H", 0.9256, 0.5267, 0.8992], ["H", 0.5707, 0.1727, 0.8549], ["H", 0.8401, 0.1195, 0.8796]]}, "structure_after_r2scan": {"lattice_angstrom": [[10.97, 0.0, 0.0], [-5.485, 9.5, 0.0], [0.0, 0.0, 29.082]], "sites_fractional": [["W", 0.1605, 0.7238, 0.0491], ["S", 0.8291, 0.3923, 0.9926], ["S", 0.8268, 0.3889, 0.101], ["W", 0.327, 0.0587, 0.0493], ["S", 0.9955, 0.7241, 0.9943], ["S", 0.9919, 0.723, 0.1022], ["W", 0.1607, 0.224, 0.0474], ["S", 0.8276, 0.89, 0.9936], ["S", 0.8271, 0.8914, 0.1019], ["W", 0.3266, 0.5573, 0.048], ["S", 0.994, 0.2236, 0.993], ["S", 0.9938, 0.2234, 0.1007], ["W", 0.4939, 0.8912, 0.0486], ["S", 0.1609, 0.5593, 0.9943], ["S", 0.1594, 0.555, 0.1025], ["W", 0.4942, 0.3917, 0.0471], ["S", 0.1623, 0.0572, 0.9941], ["S", 0.1592, 0.0582, 0.1025], ["W", 0.6613, 0.7242, 0.0478], ["S", 0.3269, 0.3915, 0.9935], ["S", 0.3274, 0.3903, 0.1016], ["W", 0.8271, 0.0568, 0.0473], ["S", 0.4937, 0.7245, 0.9944], ["S", 0.4942, 0.7236, 0.1021], ["W", 0.6614, 0.2241, 0.0465], ["S", 0.326, 0.8936, 0.9966], ["S", 0.3278, 0.8915, 0.1034], ["W", 0.8272, 0.5568, 0.0475], ["S", 0.4908, 0.222, 0.9933], ["S", 0.4976, 0.2276, 0.1009], ["W", 0.9938, 0.8908, 0.048], ["S", 0.6615, 0.5581, 0.9933], ["S", 0.6605, 0.5568, 0.1016], ["W", 0.9941, 0.3905, 0.0473], ["S", 0.659, 0.0551, 0.9932], ["S", 0.6626, 0.0594, 0.1017], ["O", 0.1125, 0.1843, 0.4699], ["Si", 0.7572, 0.6692, 0.5531], ["O", 0.0597, 0.8211, 0.6367], ["B", 0.1818, 0.9394, 0.6474], ["O", 0.04, 0.7741, 0.4493], ["Si", 0.4954, 0.4317, 0.8437], ["Si", 0.0095, 0.0169, 0.7657], ["O", 0.2084, 0.286, 0.6699], ["O", 0.7276, 0.0764, 0.7497], ["O", 0.5044, 0.9164, 0.6472], ["O", 0.3034, 0.578, 0.8995], ["Si", 0.7279, 0.4453, 0.4252], ["Si", 0.9758, 0.6577, 0.6208], ["O", 0.9208, 0.5051, 0.2036], ["O", 0.2706, 0.8545, 0.3957], ["Si", 0.4306, 0.9451, 0.4872], ["B", 0.3299, 0.3608, 0.3724], ["O", 0.4243, 0.109, 0.1978], ["O", 0.7148, 0.4218, 0.3698], ["O", 0.7665, 0.6055, 0.4337], ["O", 0.0365, 0.3298, 0.4385], ["O", 0.5956, 0.8392, 0.7077], ["O", 0.3548, 0.3297, 0.5185], ["O", 0.3952, 0.77, 0.2213], ["B", 0.361, 0.856, 0.6496], ["O", 0.8182, 0.4171, 0.2873], ["O", 0.8433, 0.7526, 0.5082], ["O", 0.7744, 0.7433, 0.3121], ["O", 0.1469, 0.075, 0.5419], ["B", 0.604, 0.2525, 0.599], ["O", 0.6727, 0.9756, 0.5565], ["O", 0.3624, 0.6118, 0.2964], ["O", 0.1754, 0.78, 0.821], ["B", 0.3977, 0.7193, 0.8953], ["O", 0.5818, 0.3392, 0.4508], ["O", 0.395, 0.4173, 0.6028], ["O", 0.734, 0.9479, 0.6422], ["O", 0.6956, 0.2775, 0.783], ["Si", 0.7817, 0.4405, 0.2348], ["Si", 0.7647, 0.9313, 0.5884], ["B", 0.5208, 0.8133, 0.8243], ["Si", 0.7026, 0.9189, 0.7495], ["O", 0.4098, 0.8282, 0.8081], ["B", 0.1687, 0.1525, 0.6832], ["O", 0.1803, 0.0623, 0.6539], ["B", 0.9334, 0.203, 0.1973], ["O", 0.8659, 0.0724, 0.1933], ["O", 0.1161, 0.3446, 0.8552], ["Si", 0.8102, 0.5891, 0.8545], ["O", 0.4006, 0.2841, 0.8754], ["O", 0.6125, 0.5246, 0.543], ["B", 0.4072, 0.5908, 0.3379], ["B", 0.1882, 0.6014, 0.6248], ["O", 0.4613, 0.9771, 0.5418], ["O", 0.8528, 0.4207, 0.4447], ["B", 0.0655, 0.1104, 0.5686], ["O", 0.9913, 0.9162, 0.3455], ["Si", 0.171, 0.7529, 0.4359], ["O", 0.6667, 0.1825, 0.3366], ["O", 0.9464, 0.3005, 0.7829], ["O", 0.3861, 0.4825, 0.8317], ["O", 0.3209, 0.4781, 0.3657], ["O", 0.4699, 0.0814, 0.8728], ["Si", 0.6712, 0.8044, 0.3261], ["Si", 0.4698, 0.3868, 0.5593], ["O", 0.6651, 0.338, 0.6366], ["O", 0.3574, 0.327, 0.4152], ["O", 0.4727, 0.3438, 0.2049], ["O", 0.1378, 0.7081, 0.2457], ["Si", 0.4982, 0.1227, 0.3379], ["O", 0.0052, 0.3372, 0.199], ["O", 0.0615, 0.9139, 0.7868], ["B", 0.4224, 0.3046, 0.307], ["B", 0.2808, 0.8596, 0.3489], ["B", 0.0979, 0.7492, 0.2841], ["B", 0.6094, 0.8983, 0.6649], ["O", 0.0813, 0.6054, 0.6018], ["O", 0.2033, 0.4872, 0.6229], ["O", 0.9315, 0.3853, 0.3634], ["O", 0.8011, 0.5483, 0.8003], ["O", 0.8491, 0.4886, 0.884], ["B", 0.9177, 0.8087, 0.314], ["O", 0.9296, 0.0152, 0.5777], ["B", 0.5931, 0.0386, 0.562], ["O", 0.3104, 0.9474, 0.6507], ["O", 0.2816, 0.7134, 0.6511], ["Si", 0.9784, 0.2308, 0.8272], ["O", 0.5386, 0.6834, 0.3551], ["Si", 0.8841, 0.7537, 0.4546], ["O", 0.1192, 0.1132, 0.7271], ["O", 0.8262, 0.3179, 0.7041], ["B", 0.5191, 0.2466, 0.2063], ["Si", 0.6765, 0.4126, 0.7737], ["Si", 0.2541, 0.4961, 0.8507], ["O", 0.3159, 0.2704, 0.3374], ["O", 0.4679, 0.2112, 0.2984], ["O", 0.5084, 0.2663, 0.5733], ["O", 0.898, 0.5624, 0.6657], ["O", 0.3573, 0.8099, 0.9104], ["O", 0.6579, 0.2884, 0.215], ["O", 0.0115, 0.1111, 0.8089], ["O", 0.7115, 0.7663, 0.5816], ["O", 0.634, 0.8431, 0.798], ["O", 0.168, 0.7674, 0.3245], ["O", 0.0104, 0.1344, 0.3951], ["O", 0.277, 0.8085, 0.481], ["O", 0.3216, 0.1216, 0.4686], ["O", 0.4891, 0.4361, 0.2884], ["Si", 0.7849, 0.3499, 0.3376], ["Si", 0.2334, 0.1784, 0.4989], ["O", 0.8408, 0.1648, 0.8604], ["O", 0.9382, 0.7537, 0.8595], ["O", 0.9814, 0.7635, 0.2838], ["O", 0.5105, 0.6074, 0.2239], ["O", 0.1195, 0.2442, 0.5851], ["Si", 0.7665, 0.4123, 0.6795], ["Si", 0.0876, 0.8551, 0.8338], ["O", 0.2224, 0.5933, 0.8163], ["O", 0.1958, 0.9981, 0.8664], ["B", 0.0529, 0.2158, 0.4339], ["O", 0.6447, 0.5468, 0.8667], ["O", 0.7669, 0.9415, 0.358], ["Si", 0.4672, 0.707, 0.2542], ["O", 0.6776, 0.4395, 0.7195], ["O", 0.6083, 0.8314, 0.2794], ["O", 0.6452, 0.1576, 0.5882], ["O", 0.1157, 0.5908, 0.4225], ["Si", 0.2343, 0.3596, 0.6194], ["O", 0.5171, 0.7663, 0.8681], ["O", 0.8598, 0.6332, 0.5832], ["O", 0.8795, 0.8812, 0.4293], ["Si", 0.3497, 0.1223, 0.8758], ["O", 0.7159, 0.5446, 0.234], ["Si", 0.5485, 0.4872, 0.2363], ["O", 0.8526, 0.9249, 0.745], ["O", 0.5454, 0.0282, 0.4523], ["O", 0.527, 0.3742, 0.7968], ["Si", 0.8018, 0.2435, 0.7539], ["Si", 0.9856, 0.4308, 0.4161], ["Si", 0.4292, 0.2317, 0.429], ["O", 0.4038, 0.9562, 0.3278], ["Si", 0.9131, 0.97, 0.3817], ["B", 0.2693, 0.7347, 0.815], ["O", 0.4454, 0.1514, 0.3863], ["H", 0.0585, 0.6484, 0.2248], ["H", 0.2989, 0.7467, 0.2298], ["H", 0.9596, 0.4333, 0.2006], ["H", 0.4629, 0.0481, 0.2029], ["H", 0.4271, 0.9063, 0.9038], ["H", 0.8774, 0.5061, 0.9162], ["H", 0.5684, 0.1534, 0.8702], ["H", 0.8528, 0.1466, 0.892]]}, "definitions": "The barrier for holes is the channel's valence edge less the insulator's, and that for electrons is the insulator's conduction edge less the channel's. By our own rule, the glass's valence edge passes over one filled level for every 20 anions, which in oxides usually puts it 0.2 to 0.7 eV under the highest, and with nitrogen can put it further. Its conduction edge passes over up to as many empty levels that are spread over fewer than ten atoms.", "run_times": ["r²SCAN and HSE06 on the channel in our DFT code, 2 runs (3 to 12 atoms): 22 to 28 s each on 16 vCPUs (AMD EPYC, Intel Xeon).", "melt, quench and vibrations of the glass with PET-MAD, 6 runs (126 atoms): 2,717 to 3,313 s each on 4 vCPUs (AMD EPYC).", "r²SCAN relaxation of the glass in our DFT code, 6 runs (126 atoms): 132 to 753 s each on 16 vCPUs (AMD EPYC, Intel Xeon).", "levels of the glass in our DFT code, once with HSE06 and twice with dielectric-dependent PBE0, 6 runs (126 atoms): 256 to 640 s each on 16 vCPUs (AMD EPYC, Intel Xeon).", "melt and quench of the film with PET-MAD, 16 runs (152 atoms): 2,325 to 2,898 s each on 4 vCPUs (AMD EPYC).", "relaxation of the sheet on the film with PET-MAD and D3, 16 runs (188 atoms): 467 to 766 s each on 4 vCPUs (AMD EPYC).", "r²SCAN+rVV10 relaxation of the stack in our DFT code, 16 runs (188 atoms): 66 to 157 s each on 16 vCPUs (AMD EPYC, Intel Xeon)."]}